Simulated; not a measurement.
{"formula": "K2AgTaS4", "space_group": "Fddd", "property": "surface energy and band edges", "of": {"face": "(0 1 1)", "termination": "K, with S at 0.20 Å beneath it as cut"}, "method": {"name": "r²SCAN+rVV10 on a slab, with HSE06 for the band edges that are marked so", "program": "dft", "known_error": "In our tests on ten faces, ionisation energies were on average 0.4 eV off in HSE06 and 0.8 in r²SCAN, and up to 1.1 and 1.7 too low (MgO), and seven faces' affinities 0.3 and 0.4 eV off on average, and up to 0.9 and 1.2; the surface energy is untested."}, "notes": ["The cut breaks 15.7 K–S (3.34 to 3.70 Å) bonds per nm², for the two new faces together.", "The slab is bare and stoichiometric. A learned potential (PET-OMat) chose its cut and starting positions, from which r²SCAN+rVV10 relaxed it, with its middle held. A reconstruction may have been missed.", "The values leave out spin–orbit coupling.", "The remaining notes are on the crystal's structure and ground state.", "r²SCAN+rVV10 puts Cu's and Ag's filled d levels too high, so such a compound's gap is typically 0.6 to 1.1 eV too narrow, and can close."], "values": {"surface_energy_J_per_m2": 0.22, "ionisation_energy_eV": 4.52, "electron_affinity_eV": 1.78, "ionisation_energy_hse06_eV": 4.89, "electron_affinity_hse06_eV": 1.48, "gap_at_face_eV": 2.73, "tensile_surface_stress_averaged_over_directions_N_per_m": 0.1, "outer_atoms_move_out_from_slab_middle_A": {"K": -0.29}}, "structure": {"origin_choice": 2, "cell": {"a": 5.907, "b": 13.071, "c": 22.381}, "sites": [["K", "16g", 0.125, 0.125, 0.4434], ["Ag", "8a", 0.125, 0.125, 0.125], ["Ta", "8b", 0.125, 0.125, 0.625], ["S", "32h", 0.0889, 0.2704, 0.9343]], "relaxed_in": "r²SCAN+rVV10", "starting_structure": "a measured one from the Crystallography Open Database", "slab": {"atoms": 48, "thickness_A": 16.9, "surface_cell": {"a": 5.91, "b": 12.96, "gamma": 90.0}}}, "ground_state": {"method": "r²SCAN+rVV10", "program": "dft", "energy_above_hull_meV_per_atom": 0, "magnetic_order": "none"}, "run_times": {"this_property": ["The learned potential PET-OMat, first guess at the structure, which DFT may not use (16 atoms): 10 s on 4 vCPUs (AMD EPYC).", "The learned potential PET-OMat, screening and relaxations of candidate slabs, 3 runs (at most 128 atoms): from 75 s (1 face) to 10 min (15 faces) on 16 vCPUs (AMD EPYC), summing to 14 min.", "r²SCAN+rVV10 relaxation in a fixed cell, 6 runs (cell with vacuum): from 10 s (16 atoms, 9 k-points, 5 steps) to 29 s (48 atoms, 6 k-points, 5 steps) on 16 vCPUs (AMD EPYC), summing to 2.2 min.", "r²SCAN+rVV10 single point, 6 runs: from 12 s (16 atoms, 6 k-points, cell with vacuum) to 23 s (32 atoms, 3 k-points, cell with vacuum) on 4 vCPUs (AMD EPYC), summing to 99 s.", "r²SCAN+rVV10 single point, 6 runs (cell with vacuum): from 12 s (32 atoms, 8 k-points) to 25 s (48 atoms, 8 k-points) on 16 vCPUs (AMD EPYC), summing to 1.7 min.", "r²SCAN+rVV10 single point with band energies, 3 runs (cell with vacuum): from 38 s (32 atoms, 12 k-points, bands at 29 k-points) to 56 s (48 atoms, 8 k-points, bands at 18 k-points) on 16 vCPUs (AMD EPYC), summing to 2.3 min.", "r²SCAN+rVV10 single point with band energies (16 atoms, 24 k-points, bands at 1 k-point): 10 s on 4 vCPUs (AMD EPYC).", "HSE06 single point with band energies (16 atoms, 24 k-points, bands at 1 k-point): 26 s on 16 vCPUs (AMD EPYC).", "HSE06 single point, 3 runs (cell with vacuum): from 15 s (16 atoms, 6 k-points) to 71 s (32 atoms, 6 k-points) on 16 vCPUs (AMD EPYC), summing to 2.1 min.", "Together these used 6.2 vCPU-hours.", "These runs were for 3 cuts of its faces together."]}}